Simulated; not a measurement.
{"step": "AlH2(N(CH3)2)* → AlH2* + N(CH3)2*", "face": "CoAl(110)", "about": "Part of a network of reactions for the thermal atomic layer deposition of CoAl on itself. The slab was cut from the crystal at rev-vdW-DF2's lattice (a = 2.839 Å), and is 6.2 Å thick, with its lowest 50% of atoms held and Al and Co outermost. It's the face that NiAl and RhAl have lowest in rev-vdW-DF2, and its surface energy is 5% above that of CoAl's own lowest, (210), at the middle of the film's range of chemical potentials. In rev-vdW-DF2's tests of this slab with Cl, CO and an adatom, a finer k-mesh than the energies' moved an energy of adsorption by up to 0.02 eV (0.8%), a wider cell (where the site was the same) by 0.006 eV (0.3%), and more held layers by 0.04 eV (1.9%), where the percentages are of those energies' mean size. The clean slab has no moment in rev-vdW-DF2, but r²SCAN+rVV10 has a magnetic state that is 41 meV an atom lower, which isn't used.", "method": "Plane-wave PAW DFT in our DFT code. rev-vdW-DF2 made the structures and vibrations, from starts that learned potentials proposed, and r²SCAN+rVV10, optB88-vdW and RPBE are single points on those structures. optB88-vdW is close kin to rev-vdW-DF2, so their agreement shows little, and RPBE has no dispersion, so it binds large fragments too weakly. A star marks what is adsorbed. Each fragment is alone in its cell on a clean face, where a film that grows is crowded and rough. Energies are electronic, with no zero-point energy unless they say so. The slab is Al32Co32, with its lowest 32 atoms held, in a cell of 0.91 nm² by 22.5 Å, with a dipole correction. Its k-mesh is 2×2 shifted for structures and 3×3 shifted for energies, which are extrapolated from a Gaussian smearing of 0.2 eV. Each energy had a search for lower electronic states. rev-vdW-DF2's also tested for a magnet, and the other methods have spin only where it found one. Wavenumbers are with the slab held still, so by the reduced mass the stretch of a bond to one of its atoms is too low, by up to about half where that atom is much the lighter. Reactants and products are each at their lowest found, and apart, from runs that aren't among those timed here. Free molecules and solids were relaxed in rev-vdW-DF2 too, in cells and meshes of their own, and each method has one cutoff for them and the slab. Atoms count as bonded within 1.22 times the sum of their covalent radii plus 0.1 Å, and hollows of different stacking aren't told apart.", "search": "The learned potential PET-MAD began 18 scans and 40 guesses with the bonds half made, and refined the lowest, which it also tried at 24 other places. Another learned potential climbed from 32 copies of the lowest tops. DFT tried 2 of the lowest paths, and a lower one may exist. Moves between sites and conformers are taken to be faster than the step. One calculator jumped between all these structures, which is the likely cause of any warning on its trajectory's energy.", "known_errors": ["Against 15 barriers of small molecules on Ru, Rh, Ir and NiAl, derived from measurements (three are those of functionals that match molecular beams, one of them RPBE), the mean absolute error was 0.41 eV (46% of the mean size) in rev-vdW-DF2, 0.50 (55%) in r²SCAN+rVV10, 0.35 (39%) in optB88-vdW and 0.16 (18%) in RPBE. On average rev-vdW-DF2 put the 7 from the gas 0.56 eV (77%) too low, the 5 splittings on the surface 0.29 eV (31%) too low and the 3 recombinations 0.28 eV (22%) too high. In rev-vdW-DF2, 29 differences between them of over 0.2 eV (0.87 on average) were 58% off, and 86% had the right sign. So rev-vdW-DF2 missed our pass mark (0.2 eV and 25%, with differences under 50% off and 85% right in sign). RPBE met it. Trends between faces are barely tested. No measured case had a halogen, a precursor or a large ligand, or was on Mo or a silicide.", "In all 26 whole reactions that were checked against tabulated enthalpies (of metal halides, carbonyls and RuO₄), all four methods put the way from the gaseous precursor to the film too far uphill, by a mean 1.6 to 1.9 eV a molecule (47% to 57% of the mean size). Their spread doesn't show this error, and how it's shared among the steps is unknown.", "A random 162 steps were searched again on PET-MAD alone, about three times as hard and from another seed. In rev-vdW-DF2 its top was over 0.1 eV lower (about 14% of a typical barrier) in 24, and that much higher in 11. Only 10 of the lower ones were converged saddles that lead to the products, and those were at most 0.5 eV lower.", "As a test of the program alone, VASP made r²SCAN+rVV10 single points on the same structures for 1099 steps of smaller fragments without spin. Its barriers differed from our DFT code's by a mean 0.004 eV (0.6% of their mean size), and by at most 0.03."], "outcome": "The top is a saddle that was converged on DFT's forces, with a negative curvature along its mode. DFT relaxations from its two sides gave the structures before and after it. Those could stop at 0.05 eV/Å, so either may be a shelf and no true minimum.", "top_above_the_reactants_eV": {"rev-vdW-DF2": 1.01, "r²SCAN+rVV10": 1.05, "optB88-vdW": 0.97, "RPBE": 1.51, "range": "0.54 eV, 48% of their mean size (0.08 eV without RPBE)"}, "top_above_the_free_molecule_eV": {"rev-vdW-DF2": -2.54, "r²SCAN+rVV10": -3.04, "optB88-vdW": -2.42, "RPBE": -1.35, "range": "1.69 eV, 72% of their mean size (0.62 eV without RPBE)", "signs": "agree"}, "reaction_energy_eV": {"rev-vdW-DF2": 0.71, "r²SCAN+rVV10": 0.72, "optB88-vdW": 0.7, "RPBE": 1.2, "range": "0.50 eV, 60% of their mean size (0.02 eV without RPBE)", "signs": "agree"}, "rates": {"about": "By transition-state theory, at kT/h over the highest in free energy of the top and the two sides, with no tunnelling, diffusion or count of equivalent paths. Where two fragments meet, a constant is per site, and is to be multiplied by both coverages. The adsorbate's atoms vibrate harmonically on a rigid slab, with imaginary modes and those under 50 cm⁻¹ raised to that, which understates the entropy of what is loosely bound.", "°C": [200, 300, 400], "forward": {"rev-vdW-DF2_zero_point_change_to_the_top_eV": -0.01, "rev-vdW-DF2_prefactor_over_the_top_at_300_°C_per_s": "1.0e+11", "log10_rate_constant_per_s": {"rev-vdW-DF2": [0.4, 2.2, 3.5], "r²SCAN+rVV10": [-0.1, 1.8, 3.2], "optB88-vdW": [0.8, 2.6, 3.8], "RPBE": [-5.0, -2.2, -0.3], "range": [5.8, 4.8, 4.1], "range_without_RPBE": [0.9, 0.8, 0.6]}}, "backward": {"rev-vdW-DF2_zero_point_change_to_the_top_eV": 0.01, "rev-vdW-DF2_prefactor_over_the_top_at_300_°C_per_s": "3.1e+12", "log10_rate_constant_per_s": {"rev-vdW-DF2": [9.1, 9.7, 10.1], "r²SCAN+rVV10": [8.8, 9.4, 9.9], "optB88-vdW": [9.5, 10.0, 10.4], "RPBE": [9.1, 9.7, 10.1], "range": [0.7, 0.6, 0.5], "range_without_RPBE": [0.7, 0.6, 0.5]}}, "from_the_gas": {"about": "Of an ideal gas that is trapped at every collision, and then either leaves or takes this step, on 15 sites a nm².", "collisions_per_site_and_s_at_10_Pa": [9400.0, 8600.0, 7900.0], "log10_chance_per_collision": {"rev-vdW-DF2": [0.0, 0.0, 0.0], "r²SCAN+rVV10": [0.0, 0.0, 0.0], "optB88-vdW": [0.0, 0.0, 0.0], "RPBE": [0.0, 0.0, 0.0], "range": [0.0, 0.0, 0.0], "range_without_RPBE": [0.0, 0.0, 0.0]}}}, "in_rev-vdW-DF2": {"apart": {"AlH2(N(CH3)2)*": "Al to 2 Al and 2 Co; H to 1 Co (×2)", "AlH2*": "Al to 2 Al and 2 Co; H to 1 Co", "N(CH3)2*": "N to 1 Al and 1 Co; H to 1 Co"}, "along_the_path": {"before": {"eV_against_the_top_on_the_structures_mesh": -0.54, "parting_Al1–N6_Å": 1.95, "bonded": "Al to 2 Al and 2 Co; N to 1 Al; H to 1 Co"}, "top": {"eV_against_the_top_on_the_structures_mesh": 0.0, "parting_Al1–N6_Å": 2.4, "bonded": "Al to 2 Al and 2 Co; N to 1 Al; H to 1 Co"}, "after": {"eV_against_the_top_on_the_structures_mesh": -0.24, "parting_Al1–N6_Å": 3.28, "bonded": "Al to 2 Al and 2 Co; N to 1 Al and 1 Co; H to 1 Co (×2)"}}, "at_the_top": {"bonds_to_the_slab_Å": {"Al1–Co(s)": [2.38, 2.44], "Al1–Al(s)": [2.56, 2.99], "N6–Al(s)": [2.03], "H11–Co(s)": [1.54]}, "own_bonds_Å": {"Al1–N6": 2.4, "C2–N6": 1.48, "N6–C7": 1.48, "Al1–H11": 1.92, "Al1–H12": 1.59}, "bader_charge_e": 0.03, "bader_charges_e": {"Al1": 1.87, "C2": 0.29, "N6": -1.33, "C7": 0.29}, "work_function_eV": {"clean": 5.0, "with_it": 4.43}, "d_band_centre_of_the_bonded_atoms_when_clean_eV": -0.72, "largest_move_of_a_slab_atom_Å": 0.14, "wavenumbers_cm-1": "151i 96 144 152 187 235 239 265 286 327 342 369 463 477 545 754 875 1002 1060 1085 1111 1176 1356 1383 1401 1417 1428 1445 1743 1855 2702 2885 2888 2953 2960 2981", "structure_Å": "Al1 0.00 0.00 1.79; C2 0.93 -2.70 2.73; H3 0.78 -2.22 3.71; H4 1.53 -3.62 2.88; H5 -0.06 -3.00 2.34; N6 1.61 -1.77 1.80; C7 2.86 -1.35 2.47; H8 3.47 -2.22 2.76; H9 2.65 -0.75 3.37; H10 3.48 -0.71 1.79; H11 -1.32 -1.34 1.39; H12 -0.11 0.13 3.38; Al(s) 1.37 -1.07 -0.09; Al(s) -1.95 1.33 -0.03; Co(s) -1.14 -1.02 -0.10; Co(s) 0.52 1.27 -0.14"}}, "notes": ["No barrier was sought between the gas and its adsorbed state."], "run_times": ["a search for a fragment's poses with the learned potential PET-MAD (76 atoms): 495 s on 16 vCPUs (AMD EPYC).", "a search for a step's saddles with the learned potential PET-MAD (76 atoms): 1,250 s on 16 vCPUs (AMD EPYC).", "rev-vdW-DF2 search for a saddle and its ends in our DFT code, with the learned potential PET-MAD choosing the steps (76 atoms): 468 s on 16 vCPUs (AMD EPYC).", "rev-vdW-DF2 relaxation of a slab in our DFT code (64 atoms): 17 s on 16 vCPUs (AMD EPYC).", "rev-vdW-DF2 single point on a slab in our DFT code, with a search for lower electronic states, 3 runs (64 to 76 atoms): 11 to 304 s each on 16 vCPUs (AMD EPYC).", "r²SCAN+rVV10 single point on a slab in our DFT code, with a search for lower electronic states, 2 runs (64 to 76 atoms): 62 to 136 s each on 16 vCPUs (AMD EPYC).", "optB88-vdW single point on a slab in our DFT code, with a search for lower electronic states, 2 runs (64 to 76 atoms): 23 to 60 s each on 16 vCPUs (AMD EPYC).", "RPBE single point on a slab in our DFT code, with a search for lower electronic states, 2 runs (64 to 76 atoms): 15 to 29 s each on 16 vCPUs (AMD EPYC).", "searches for saddles and their ends with a learned potential, and not DFT (76 atoms): 22 s on one shared H100.", "rev-vdW-DF2 force constants of an adsorbate by finite differences in our DFT code, 2 runs (76 atoms): 439 to 573 s each on 16 vCPUs (AMD EPYC)."]}